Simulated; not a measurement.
{"formula": "SrW0.75Cr0.25O4", "space_group": "I4_1/a", "property": "random alloy", "of": {"alloy": "SrW1-xCrxO4", "x": 0.25}, "method": {"name": "r²SCAN on a special quasirandom cell of 120 atoms, at 0 K and without the entropy of mixing; the gap is HSE06's without spin–orbit coupling, self-consistent on one k-point, plus what a dense mesh adds in the end members, and with degenerate band edges averaged", "program": "The DFT code, and icet 4.0 for the arrangement", "known_error": "We have no test on chromates, and in our tests on 35 oxides of other early transition metals with wide gaps, HSE06 lay 1.0 eV above the measured edge of absorption on average."}, "notes": ["In our tests two codes' mixing energies differed by up to 1.3 meV per atom, which here would be 0.04 eV in the interaction parameter.", "The distances are means over each shared site's 4 nearest atoms."], "caution": "Some of these results are doubtful; see the notes after them.", "structure": {"origin_choice": 2, "cell": {"a": 5.38, "c": 12.023}, "sites": [["Sr", "4a", 0, 0.25, 0.125], [{"W": 0.75, "Cr": 0.25}, "4b", 0, 0.25, 0.625], ["O", "16f", 0.1332, 0.0141, 0.7055]], "relaxed_in": "r²SCAN", "starting_structure": "one between the relaxed SrWO4 and SrCrO4, both begun in the structure of SrWO4, which is a calculated one from the Materials Project"}, "values": {"band_gap_eV": 4.25, "band_gap_with_spin_orbit_eV": 4.23, "gap_type": null, "bowing_at_this_x_eV": null, "end_members_gaps_in_this_structure_eV": {"SrWO4": 6.07, "SrCrO4": 3.85}, "mixing_energy_meV_per_atom": 4.1, "interaction_parameter_eV_per_shared_site": 0.131, "formation_energy_eV_per_atom": -2.798, "density_g_per_cm3": 5.77, "volume_Å3_per_atom": 14.5, "volume_above_vegards_law_percent": 0.3, "mean_nearest_neighbour_distances_Å": {"W–O": 1.78, "Cr–O": 1.65}}, "ground_state": {"method": "r²SCAN", "program": "dft", "energy_above_hull_meV_per_atom": 8}, "notes_on_the_results": {"notes": ["The conduction bottom has only 27% of its weight at Γ, unlike an end member's, so the gap counts as neither direct nor indirect. It may be narrower in a larger cell.", "The gap with spin–orbit coupling is HSE06's, less the 0.02 eV that the coupling takes from r²SCAN's gap in this cell.", "The bowing has no value, since a band edge is unlike the end members'. Taken as they stand, the gaps would give 6.88 eV.", "That figure is of the gap at Γ, which is 6.07 eV in SrWO4 and 3.95 in SrCrO4.", "Among measured and predicted phases the hull is of SrWO4 (I4_1/a) and SrCrO4 (P2_1/c), and lies 4 meV per atom below the end members in this structure, from which the mixing energy is taken.", "The structure is the supercell's average, in SrWO4's symmetry, and the atoms lie up to 0.14 Å from its sites. A learned potential took the relaxation's first steps, and DFT finished it.", "The formation energy is relative to fcc Sr (ferromagnetic in r²SCAN, unlike the real metal; the moments lower that metal by about 8 meV per Sr atom), antiferromagnetic bcc Cr, bcc W and O₂ molecules."]}, "run_times": {"this_property": ["r²SCAN single point, 4 runs (12 atoms): from 3 s (32 k-points) to 10 s (80 k-points) on 4 vCPUs (AMD EPYC), summing to 24 s.", "r²SCAN relaxation (12 atoms, 75 k-points, 5 steps): 6 s on 4 vCPUs (AMD EPYC).", "r²SCAN single point with band energies, 2 runs (12 atoms, 75 k-points): 6 s (bands at 3 k-points) and 12 s (bands at 49 k-points) on 4 vCPUs (AMD EPYC).", "r²SCAN+SOC single point with band energies (12 atoms, 32 k-points, bands at 6 k-points): 7 s on 4 vCPUs (AMD EPYC).", "The learned potential PET-OMat, first guess at the structure, which DFT may not use (12 atoms): 12 s on 4 vCPUs (AMD EPYC).", "r²SCAN single point, 7 runs (12 atoms): from 5 s (32 k-points, light settings) to 21 s (80 k-points) on 4 vCPUs (Intel Xeon), summing to 97 s.", "r²SCAN single point, 3 runs (24 atoms, 64 k-points, spin-polarised, light settings): 6 to 10 s each on 16 vCPUs, summing to 23 s.", "r²SCAN relaxation, 3 runs (12 atoms): from 9 s (32 k-points, 2 steps) to 15 s (75 k-points, 5 steps) on 4 vCPUs (Intel Xeon), summing to 37 s.", "r²SCAN relaxation (120 atoms, 2×2×2 k-mesh, 4 steps): 1.9 min on 16 vCPUs (Intel Xeon).", "r²SCAN single point with band energies, 6 runs (12 atoms): from 8 s (10 k-points, bands at 3 k-points) to 14 s (75 k-points, bands at 81 k-points) on 4 vCPUs (Intel Xeon), summing to 63 s.", "r²SCAN single point with band energies (120 atoms, 1 k-point, bands at 9 k-points): 93 s on 16 vCPUs (Intel Xeon).", "The learned potential PET-MAD, relaxations of the shaken end members, with the choice of their supercell (120 atoms): 62 s on 4 vCPUs (AMD EPYC).", "HSE06 single point with band energies, 4 runs (12 atoms, bands at 3 k-points): from 7 s (32 k-points) to 25 s (10 k-points) on 16 vCPUs, summing to 76 s.", "icet and the learned potential PET-MAD, search for a special quasirandom structure, and its relaxation to start DFT from (120 atoms): 63 s on 4 vCPUs (AMD EPYC).", "r²SCAN+SOC single point with band energies, 2 runs (12 atoms, 10 k-points, bands at 3 k-points): 25 to 26 s each on 4 vCPUs (Intel Xeon).", "r²SCAN+SOC single point with band energies (120 atoms, 1 k-point, bands at 1 k-point): 2.2 min on 16 vCPUs (Intel Xeon).", "HSE06 single point with unfolded bands (120 atoms, 1 k-point, bands at 3 k-points): 49 min on 16 vCPUs (Intel Xeon).", "Together these used 16 vCPU-hours.", "Of these, the runs added for a random alloy's supercell (methods run: r²SCAN, a learned potential, HSE06, r²SCAN+SOC) used 16 vCPU-hours.", "A calculation may also rest on runs that weren't added for it.", "Its runs, timed or not, include those on its pure end members."]}}